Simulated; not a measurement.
{"formula": "Ni2Fe3Nb(PO4)6", "space_group": "R3", "property": "effective masses", "method": {"name": "r²SCAN+U without spin–orbit coupling or phonons, as the bare bands' conductivity masses, averaged over each edge's carriers at 300 K", "program": "The DFT code and BoltzTraP2 26.3.1"}, "notes": ["A carrier's mass is the harmonic mean over directions.", "The distance to the next band is the least at one k-point, among the states within 0.1 eV of the edge.", "A density-of-states mass is that of one band with both spins which would hold as many carriers.", "The moments are held in their order, which a real crystal may have lost at 300 K. Another order, even of nearly the same energy, can halve or double a heavy mass.", "These masses can depend strongly on the U, and with the same U two codes differed by a quarter in one of our tests. Real carriers in such a crystal may hop as small polarons, which are left out.", "The remaining notes are on the crystal's structure and ground state.", "In our tests on oxides, the gap in r²SCAN with a U missed measured ones by 0.5 eV on average, and was about as often too wide as too narrow.", "r²SCAN+U can choose the wrong magnetic order, or give one to a crystal that really has none."], "caution": "Some of these results are doubtful; see the notes after them.", "values": {"electron_mass_mₑ": 24, "electron_masses_by_direction_mₑ": {"in the ab plane": 33, "along c": 16}, "electron_density_of_states_mass_mₑ": 7.0, "effective_density_of_conduction_states_at_300_K_per_cm3": 4.7e+20, "conduction_bottom_at": "Γ", "distance_to_the_next_conduction_band_of_its_spin_eV": 0.01, "distance_to_the_conduction_bottom_of_the_other_spin_eV": 0.2, "hole_mass_mₑ": 3.9, "hole_masses_by_direction_mₑ": {"in the ab plane": 2.7, "along c": 45}, "hole_density_of_states_mass_mₑ": 4.0, "effective_density_of_valence_states_at_300_K_per_cm3": 2e+20, "valence_top_at": "Γ", "distance_to_the_next_valence_band_of_its_spin_eV": 0.01, "distance_to_the_valence_top_of_the_other_spin_eV": 0.01}, "structure": {"cell": {"a": 8.59, "c": 20.488}, "sites": [["Ni", "3a", 0, 0, -0.0018], ["Ni", "3a", 0, 0, 0.495], ["Fe", "3a", 0, 0, 0.1398], ["Fe", "3a", 0, 0, 0.3508], ["Fe", "3a", 0, 0, 0.6373], ["Nb", "3a", 0, 0, 0.8509], ["P", "9b", 0.0041, 0.7086, 0.2446], ["P", "9b", 0.0332, 0.366, 0.4081], ["O", "9b", 0.003, 0.8035, 0.3064], ["O", "9b", 0.0124, 0.1955, 0.8025], ["O", "9b", 0.0095, 0.8308, 0.9185], ["O", "9b", 0.0199, 0.1843, 0.4214], ["O", "9b", 0.1398, 0.4647, 0.3488], ["O", "9b", 0.1451, 0.6822, 0.8503], ["O", "9b", 0.1664, 0.4873, 0.7356], ["O", "9b", 0.169, 0.6856, 0.2351]], "relaxed_in": "r²SCAN+U (U = 2.4 eV on Ni and 2.5 eV on Fe)", "starting_structure": "a calculated one from the Materials Project"}, "ground_state": {"method": "r²SCAN+U", "program": "dft", "energy_above_hull_meV_per_atom": 26, "magnetic_order": "ferrimagnetic", "kind_of_order_is_decided_in_this_method": false}, "notes_on_the_results": {"notes": ["The remaining notes are on the crystal's structure and ground state.", "The magnetic order is undecided, since the lowest states are too close to rank with confidence."], "on_the_method": {"known_error": "We have no test on magnets or on bands as narrow as its electrons' and holes', whose masses depend strongly on the functional and the U, and whose real carriers often hop as small polarons."}}, "run_times": {"this_property": ["r²SCAN+U single point with band energies, 5 runs (36 atoms, 98 k-points, spin-polarised): from 42 s (bands at 8 k-points) to 6.2 min (bands at 320 k-points) on 16 vCPUs (AMD EPYC), summing to 16 min.", "BoltzTraP2, band interpolation and Boltzmann transport (36 atoms, 27 bands, 179 irreducible k-points): 8 s on 4 vCPUs (AMD EPYC).", "Together these used 4.3 vCPU-hours."]}}